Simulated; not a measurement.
{"formula": "SrCo2P2N", "space_group": "I4/mmm", "property": "orbital make-up of the electronic states", "method": {"name": "r²SCAN, with Löwdin's projections of the states", "program": "our DFT code", "known_error": "In our tests on 61 crystals, our DFT code and VASP agreed within 0.05 eV on a centre and 1 point on a share nine times in ten, but another choice of orbitals often changes a share by 10 to 60% of itself, and typically moves a centre by 0.1 eV, or by 0.3 for an early metal's d and 0.7 for a metal's p."}, "notes": ["Our DFT code projects the states on free atoms' orbitals, made orthogonal by Löwdin's method, and our own script averages over energy, so counts and shares are approximate.", "A shell's centre is the mean energy of the middle 80% of its filled states, over all its element's atoms, and its marks are the means around their 10% and 90% points. Its count includes its share of the bonds, so a formally empty shell has one too.", "What a shell has below the lowest energy that is counted, as in the 2s bands of N, O and F, is left out, so its count can be short.", "Energies are from the Fermi level, and states are counted down to −12 eV. A shell may have gaps between its marks, so its centre is a mean and needn't be a level. Weight in a distant band can pull a mark far out, and the centre too.", "Densities of states are of both spins, and are converged to about 5%, except beside narrow peaks and in dips. Those at the Fermi level are averaged over about 0.1 eV, so beside a steep edge they take in its tail.", "The rest of the states lies in shells that aren't named, such as most elements' outer s, or in no orbital, as between the atoms. Most metals' empty p shells aren't projected on, so their neighbours' counts and shares take in part of that weight.", "The empty d shell of Sr is projected on for the shares, and not for the counts.", "The d shell of Sr is wide enough to take in part of the neighbours' states, so its weight at the Fermi level can be too high."], "caution": "The crystal's structure or ground state is in some doubt; see the notes after the results.", "structure": {"cell": {"a": 3.762, "c": 11.327}, "sites": [["Sr", "2a", 0, 0, 0], ["Co", "4d", 0, 0.5, 0.25], ["P", "4e", 0, 0, 0.3492], ["N", "2b", 0, 0, 0.5]], "relaxed_in": "r²SCAN", "starting_structure": "a calculated one, made by putting other elements into a structure from the Materials Project or the Crystallography Open Database and relaxing it with the learned potential PET-OMat"}, "values": {"filled_shells": {"Co 3d": {"electrons_per_atom": 8.0, "centre_eV": -2.39, "lower_mark_eV": -4.7, "upper_mark_eV": -0.9}, "P 3p": {"electrons_per_atom": 3.3, "centre_eV": -5.63, "lower_mark_eV": -8.5, "upper_mark_eV": -2.4}, "N 2p": {"electrons_per_atom": 4.0, "centre_eV": -4.99, "lower_mark_eV": -7.7, "upper_mark_eV": -2.4}}, "states_at_the_fermi_level_per_eV_per_atom": 0.33, "mean_states_per_eV_per_atom_in_ranges_from_the_fermi_level": {"−1.5 to 0 eV": 0.47, "−0.3 to 0 eV": 0.28, "0 to 0.3 eV": 0.36, "0 to 1.5 eV": 0.41}, "shares_at_the_fermi_level_percent": {"Co 3d": 59, "P 3p": 18, "Sr 4d": 8, "N 2p": 6, "the rest": 8}, "states_at_the_fermi_level_per_eV_per_atom_of_its_element": {"Sr 4d": 0.15, "Co 3d": 0.59, "P 3p": 0.18, "N 2p": 0.12}}, "ground_state": {"method": "r²SCAN", "program": "our DFT code", "energy_above_hull_meV_per_atom": 39, "magnetic_order": "ferromagnetic", "kind_of_order_is_decided_in_this_method": false}, "notes_on_the_results": {"notes": ["Within 1.5 eV of the Fermi level the density of states, per eV and atom and averaged over about 0.1 eV, is highest (0.84) at the lower end of that range. Within 1.5 eV of the Fermi level it is lowest (0.22) at the upper end of that range.", "The remaining notes are on the crystal's structure and ground state.", "The magnetic order is undecided, since the lowest states are too close to rank with confidence. DFT often gives a metal weak moments that the real one lacks, so this one's may not be real."]}, "run_times": {"this_property": ["Our DFT code, r²SCAN single point with density of states, 2 runs (6 atoms, 10×10×10 k-mesh, 18×18×18 k-mesh for the density of states, spin-polarised): 25 to 29 s each on 16 vCPUs (AMD EPYC).", "Of these, the runs added for the analysis of the shells (methods run: r²SCAN) used 6.7 vCPU-minutes.", "Of these, the runs added for the analysis of the Fermi level (methods run: r²SCAN) used 7.7 vCPU-minutes.", "A calculation may also rest on runs that weren't added for it."]}}